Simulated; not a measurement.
{"formula": "C14H17IO3", "space_group": "P-1", "property": "orbital make-up of the electronic states", "method": {"name": "r²SCAN+rVV10, with Löwdin's projections of the states", "program": "our DFT code", "known_error": "In our tests on 61 crystals, our DFT code and VASP agreed within 0.05 eV on a centre and 1 point on a share nine times in ten, but another choice of orbitals often changes a share by 10 to 60% of itself, and typically moves a centre by 0.1 eV, or by 0.3 for an early metal's d and 0.7 for a metal's p."}, "notes": ["Our DFT code projects the states on free atoms' orbitals, made orthogonal by Löwdin's method, and our own script averages over energy, so counts and shares are approximate.", "A shell's centre is the mean energy of the middle 80% of its filled states, over all its element's atoms, and its marks are the means around their 10% and 90% points. Its count includes its share of the bonds, so a formally empty shell has one too.", "What a shell has below the lowest energy that is counted, as in the 2s bands of N, O and F, is left out, so its count can be short.", "Energies are from the valence-band top, and states are counted down to −12 eV. A shell may have gaps between its marks, so its centre is a mean and needn't be a level. Weight in a distant band can pull a mark far out, and the centre too.", "The shares of the highest filled and the lowest empty state are means over any states that are degenerate with them. Those within 0.3 eV can differ, since a flatter band nearby can outweigh that state.", "The rest of the states lies in shells that aren't named, such as most elements' outer s, or in no orbital, as between the atoms.", "These states are calculated without spin–orbit coupling, which would split I 5p.", "The remaining notes are on the crystal's structure and ground state.", "In a crystal of molecules, the gap in r²SCAN+rVV10 was typically 35 to 45% narrower than by G₀W₀ in our tests."], "structure": {"cell": {"a": 8.299, "b": 8.906, "c": 10.373, "alpha": 77.6, "beta": 65.44, "gamma": 82.75}, "sites": [["C", "2i", 0.0001, 0.1862, 0.3795], ["C", "2i", 0.0667, 0.2687, 0.7981], ["C", "2i", 0.0867, 0.3434, 0.6605], ["C", "2i", 0.1471, 0.3137, 0.1227], ["C", "2i", 0.1599, 0.1307, 0.8188], ["C", "2i", 0.1796, 0.2142, 0.2503], ["C", "2i", 0.2029, 0.2792, 0.5423], ["C", "2i", 0.2549, 0.0558, 0.2132], ["C", "2i", 0.2738, 0.0681, 0.6993], ["C", "2i", 0.2972, 0.1416, 0.5604], ["C", "2i", 0.3027, 0.294, 0.2885], ["C", "2i", 0.3649, 0.814, 0.2933], ["C", "2i", 0.4191, 0.7328, 0.9349], ["C", "2i", 0.4741, 0.3172, 0.2057], ["H", "2i", 0.0228, 0.6811, 0.1097], ["H", "2i", 0.0162, 0.1227, 0.4757], ["H", "2i", 0.0124, 0.449, 0.6425], ["H", "2i", 0.0813, 0.8793, 0.6466], ["H", "2i", 0.07, 0.7044, 0.5973], ["H", "2i", 0.0507, 0.2606, 0.1021], ["H", "2i", 0.093, 0.4269, 0.1483], ["H", "2i", 0.1463, 0.0745, 0.9261], ["H", "2i", 0.2678, 0.3282, 0.0246], ["H", "2i", 0.2622, 0.7542, 0.2871], ["H", "2i", 0.2981, 0.7971, 0.9348], ["H", "2i", 0.3477, 0.9608, 0.7132], ["H", "2i", 0.3845, 0.0917, 0.4677], ["H", "2i", 0.3935, 0.7603, 0.3863], ["H", "2i", 0.3784, 0.633, 0.0222], ["H", "2i", 0.4851, 0.8157, 0.1949], ["H", "2i", 0.4912, 0.8066, 0.9618], ["O", "2i", 0.2182, 0.3616, 0.4093], ["O", "2i", 0.2626, 0.0104, 0.1088], ["O", "2i", 0.3035, 0.9693, 0.3144], ["I", "2i", 0.3833, 0.5597, 0.7259]], "relaxed_in": "r²SCAN+rVV10", "starting_structure": "a measured one from the Crystallography Open Database"}, "values": {"filled_shells": {"C 2p": {"electrons_per_atom": 2.8, "centre_eV": -4.7, "lower_mark_eV": -8.7, "upper_mark_eV": -1.2}, "H 1s": {"electrons_per_atom": 0.7, "centre_eV": -4.98, "lower_mark_eV": -8.9, "upper_mark_eV": -2.8}, "O 2p": {"electrons_per_atom": 4.3, "centre_eV": -4.22, "lower_mark_eV": -8.1, "upper_mark_eV": -1.1}, "I 5p": {"electrons_per_atom": 4.9, "centre_eV": -1.39, "lower_mark_eV": -4.2, "upper_mark_eV": -0.2}}, "shares_within_0.3_eV_of_the_valence_band_top_percent": {"C 2p": 60, "I 5p": 20, "O 2p": 16, "H 1s": 2, "the rest": 2}, "shares_within_0.3_eV_of_the_conduction_band_bottom_percent": {"C 2p": 48, "I 5p": 25, "H 1s": 4, "O 2p": 2, "the rest": 21}, "shares_of_the_highest_filled_state_percent": {"C 2p": 62, "I 5p": 21, "O 2p": 14, "H 1s": 1, "the rest": 1}, "shares_of_the_lowest_empty_state_percent": {"C 2p": 55, "I 5p": 20, "H 1s": 4, "O 2p": 2, "the rest": 19}}, "ground_state": {"method": "r²SCAN+rVV10", "program": "our DFT code", "energy_above_hull_meV_per_atom": 197, "magnetic_order": "none"}, "run_times": {"this_property": ["Our DFT code, r²SCAN+rVV10 single point with density of states (70 atoms, 36 k-points, 336-point k-mesh for the density of states): 4.4 min on 16 vCPUs (Intel Xeon)."]}}